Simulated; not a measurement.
{"formula": "PdTi3Te6", "space_group": "R-3", "property": "electric field gradients and quadrupole couplings", "method": {"name": "r²SCAN", "program": "our DFT code", "known_error": "In our tests on 74 crystals, 83 quadrupole couplings of various elements lay typically 10% from the measured ones, and within 25% four times in five, though small ones can be far off."}, "notes": ["The gradients are for atoms at rest. Vzz is the tensor's principal value of largest size. A coupling is the size of eQVzz/h, for the isotope's tabulated quadrupole moment Q (Stone, IAEA, INDC(NDS)-0833, 2021). A site's number counts its element's sites in the structure's order.", "Spin–orbit coupling is left out, which can move the gradients at and beside Te. In our tests it moved some heavy elements' by next to nothing, and Bi's in Bi₂Se₃ by over half.", "The gradient at Pd is what is left of large parts that cancel. In our repeats of gradients over 0.3 × 10²¹ V/m² that passed our other checks, our DFT code's and VASP's sizes differed by over a quarter at 3 of 36 sites of Pd and 12 of 55 of Pt."], "caution": "Some of these results are doubtful; see the notes after them.", "structure": {"cell": {"a": 6.681, "c": 19.739}, "sites": [["Pd", "3a", 0, 0, 0], ["Ti", "3b", 0, 0, 0.5], ["Ti", "6c", 0, 0, 0.1634], ["Te", "18f", 0.0018, 0.3428, 0.9178]], "relaxed_in": "r²SCAN", "starting_structure": "a calculated one from the Open Quantum Materials Database"}, "values": {"sites": {"Pd": {"Vzz_1e21_V_per_m2": 0.22, "asymmetry": 0.0, "isotope": "105Pd", "quadrupole_coupling_size_MHz": 3.44, "highest_NQR_line_MHz": 1.03}, "Ti1": {"Vzz_1e21_V_per_m2": -1.61, "asymmetry": 0.0, "Vzz_axis": "along c", "isotope": "49Ti", "quadrupole_coupling_size_MHz": 9.6, "highest_NQR_line_MHz": 2.06}, "Ti2": {"Vzz_1e21_V_per_m2": -2.16, "asymmetry": 0.0, "Vzz_axis": "along c", "isotope": "49Ti", "quadrupole_coupling_size_MHz": 12.9, "highest_NQR_line_MHz": 2.76}, "Te": {"Vzz_1e21_V_per_m2": 14.6, "asymmetry": 0.37}}}, "ground_state": {"method": "r²SCAN", "program": "our DFT code", "energy_above_hull_meV_per_atom": 27, "magnetic_order": "none"}, "notes_on_the_results": {"notes": ["At Pd and Te, a coarser mesh of k-points may change the gradient by up to a quarter, or by 0.04 × 10²¹ V/m² where it is small."]}, "run_times": {"this_property": ["Our DFT code, r²SCAN single point with electric field gradients, 2 runs (10 atoms): 14 s (800 k-points) and 29 s (12×12×12 k-mesh) on 16 vCPUs (AMD EPYC)."]}}